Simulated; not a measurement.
{"material": "amorphous Si₃₈Al₅Te₅₇ oxide", "family": "optical oxide films and glasses", "design": {"base": "Te", "second": "Si", "second_percent": 38, "third": "Al", "third_percent": 5, "fourth": null, "fourth_percent": 0}, "nominal_atomic_percent": {"Al": 1.68, "O": 66.39, "Si": 12.77, "Te": 19.16}, "method": "One cell of this glass, which learned potentials quenched from the melt and DFT then relaxed. One cell's values scatter about the glass's. Springs kept the hot anions from pairing. So fast a quench leaves more disorder than a real glass has, and the composition may really crystallise or unmix. VASP then calculated the cells in r²SCAN+rVV10 at one k-point, without spin. A cell counts as relaxed if no force is over 0.15 eV/Å. A learned potential proposes how the ions follow a strain or a field, and directions in which it slides are pinned. That can leave one cell's modulus a fifth too high. The moduli are Voigt's averages, an upper bound. Neighbours are counted within 1.32 times the cation's usual distance to its three nearest anions, and their means are over the cations. The mean bond length averages each kind of bond's median. The formation energy is from the elements' crystals and molecules, whose runs had their own cutoff and k-meshes, with no correction. The electrons' responses are plain r²SCAN's. The spectrum is of independent electrons on a finer mesh, with the empty bands raised by HSE06's shift. Tauc's line is fitted where α is 30,000 to 200,000 per cm, and no gap is given where it ends well below the cells' lowest transitions. The index is at 633 nm, from ε∞ in a finite field, with that spectrum's dispersion.", "check_against_measurements": {"summary": "Against measurements on dense films and bulk glasses of oxides and oxynitrides, this method's mean error, and its root-mean-square error in a change, were: density 1% low and 5% (45 cases); Young's modulus 18% low and 21% (29 cases); index 1% high and 3% (34 cases); dielectric constant κ 3% low and 37% (76 cases); Tauc gap 13% low and 23% (31 cases, and 1 with no value). Over amorphous materials of all sorts, they were 1% high and 2% for 50 bond lengths, and 1% high and 13% for 53 coordination numbers. No formation energy or thermal conductivity was compared.", "properties": {"density": {"bar": "met", "least_change_taken_as_resolved": "12%"}, "Young's modulus": {"bar": "missed, with an error in a change of 21% (23% among films), against a bar of 11% and 64% for predicting no change", "least_change_taken_as_resolved": "26%"}, "refractive index": {"bar": "missed, with an error in a change of 4.1% among films, against a bar of 3.5% and 19% for predicting no change", "least_change_taken_as_resolved": "7%"}, "dielectric constant κ": {"bar": "missed, with an error in a change of 37% (45% among films), against a bar of 15% and 90% for predicting no change", "least_change_taken_as_resolved": "57%"}, "Tauc gap": {"bar": "missed, with an error in a change of 23%, against a bar of 9% and 39% for predicting no change", "least_change_taken_as_resolved": "26%"}, "mean bond length": {"bar": "missed, with an error in a change of 2.7% among films, against a bar of 2% and 22% for predicting no change", "least_change_taken_as_resolved": "4%"}, "mean coordination number": {"bar": "missed, with an error in a change of 13% (15% among films), against a bar of 10% and 69% for predicting no change", "least_change_taken_as_resolved": "17%"}}}, "atoms_in_the_cell": {"Al": 2, "O": 67, "Si": 13, "Te": 19}, "density_g_per_cm3": 4.369, "youngs_modulus_gpa": 48.306, "mean_coordination": 4.059, "mean_bond_length_angstrom": 1.823, "formation_energy_ev_per_atom": -1.883, "static_dielectric_constant": 12.216, "refractive_index": 1.912, "tauc_gap_ev": 3.604, "bulk_modulus_gpa": 28.266, "shear_modulus_gpa": 19.876, "electronic_dielectric_constant": 3.499, "hse06_gap_between_levels_at_gamma_ev": 3.852, "failures": [], "structure_from_the_learned_potential": {"cubic_cell_side_angstrom": 11.397, "positions_angstrom": {"Al": [[7.912, 0.545, 8.015], [1.664, 0.027, 2.145]], "O": [[3.208, 8.594, 10.809], [5.159, 2.297, 11.054], [5.679, 8.452, 9.323], [0.137, 1.129, 9.908], [5.919, 8.67, 1.032], [5.93, 3.268, 7.007], [0.477, 7.222, 9.704], [9.381, 6.125, 10.639], [1.993, 5.671, 7.621], [9.346, 1.202, 0.13], [8.979, 10.955, 3.91], [7.306, 10.499, 8.741], [7.037, 6.251, 0.522], [3.581, 7.802, 6.694], [7.6, 4.794, 8.184], [4.338, 4.798, 0.711], [9.055, 4.912, 1.599], [1.098, 10.142, 10.621], [11.061, 3.308, 0.104], [5.126, 2.695, 2.34], [2.988, 10.361, 7.34], [0.132, 5.347, 2.445], [0.791, 5.516, 5.1], [7.124, 3.46, 3.811], [1.856, 0.805, 0.585], [8.034, 8.441, 10.93], [5.215, 7.24, 4.394], [5.448, 9.775, 6.978], [9.938, 3.71, 3.809], [1.167, 3.176, 6.565], [7.311, 1.844, 9.215], [6.771, 5.292, 5.621], [9.574, 1.066, 8.127], [5.239, 1.938, 4.868], [7.754, 3.917, 10.953], [0.052, 11.192, 2.754], [8.54, 3.409, 6.159], [2.389, 3.388, 10.668], [9.625, 10.287, 10.246], [4.289, 1.257, 7.322], [0.24, 4.088, 9.021], [11.285, 10.401, 7.16], [2.497, 0.68, 9.315], [10.321, 8.801, 3.347], [2.738, 0.87, 3.217], [6.915, 0.905, 6.568], [8.204, 7.875, 2.133], [3.83, 9.694, 4.866], [2.332, 7.376, 4.056], [9.47, 8.258, 8.489], [5.395, 5.786, 9.415], [8.661, 10.303, 6.539], [6.169, 7.203, 7.013], [2.787, 6.039, 10.002], [6.3, 10.738, 2.836], [9.39, 10.289, 1.427], [10.186, 1.478, 5.529], [1.2, 0.622, 5.411], [2.363, 9.777, 1.885], [4.77, 10.891, 9.248], [4.567, 4.452, 4.302], [7.262, 11.089, 0.123], [0.528, 7.791, 7.078], [2.734, 6.953, 1.29], [1.438, 3.202, 3.611], [8.082, 8.375, 4.695], [9.481, 6.306, 3.816]], "Si": [[9.034, 7.811, 3.497], [5.87, 9.883, 8.59], [5.51, 3.223, 3.812], [9.976, 5.054, 2.901], [3.61, 0.123, 8.315], [10.112, 10.366, 2.868], [1.429, 0.339, 10.51], [7.255, 4.226, 6.728], [8.361, 5.313, 0.19], [3.936, 9.339, 6.47], [5.562, 1.776, 6.446], [7.292, 7.826, 0.824], [8.907, 11.03, 0.082]], "Te": [[6.337, 3.349, 9.722], [5.722, 10.636, 1.122], [0.969, 4.607, 10.721], [1.658, 8.639, 0.479], [2.388, 1.916, 4.749], [11.265, 1.011, 7.0], [8.706, 2.434, 4.507], [1.938, 7.437, 8.477], [7.565, 10.221, 5.021], [10.328, 8.819, 6.803], [4.077, 6.642, 11.258], [3.812, 2.976, 0.854], [0.399, 4.798, 6.986], [3.8, 8.323, 3.488], [10.078, 2.314, 10.148], [4.974, 6.041, 5.866], [9.924, 8.266, 10.375], [6.765, 6.871, 8.776], [1.742, 5.183, 3.528]]}}, "structure_relaxed_by_dft": {"cubic_cell_side_angstrom": 11.417, "positions_angstrom": {"Al": [[7.963, 0.466, 7.949], [1.676, 0.016, 2.139]], "O": [[3.204, 8.576, 10.814], [5.243, 2.341, 11.087], [5.683, 8.454, 9.339], [0.122, 1.114, 9.922], [5.916, 8.684, 1.01], [5.972, 3.286, 6.994], [0.501, 7.273, 9.717], [9.395, 6.154, 10.646], [1.976, 5.706, 7.618], [9.349, 1.195, 0.125], [9.04, 10.941, 3.956], [7.307, 10.516, 8.777], [7.053, 6.252, 0.51], [3.61, 7.821, 6.693], [7.639, 4.838, 8.175], [4.252, 4.801, 0.747], [9.085, 4.931, 1.583], [1.135, 10.153, 10.614], [11.046, 3.302, 0.072], [5.113, 2.75, 2.348], [2.996, 10.4, 7.335], [0.127, 5.351, 2.481], [0.814, 5.5, 5.121], [7.135, 3.471, 3.819], [1.84, 0.804, 0.582], [8.063, 8.46, 10.984], [5.227, 7.254, 4.42], [5.456, 9.802, 7.001], [9.935, 3.689, 3.791], [1.171, 3.201, 6.593], [7.356, 1.821, 9.195], [6.775, 5.331, 5.615], [9.602, 1.056, 8.12], [5.23, 1.968, 4.87], [7.798, 3.914, 10.95], [0.07, 11.151, 2.738], [8.571, 3.458, 6.136], [2.332, 3.373, 10.723], [9.644, 10.291, 10.281], [4.317, 1.27, 7.342], [0.247, 4.124, 9.028], [11.303, 10.435, 7.208], [2.5, 0.7, 9.32], [10.321, 8.775, 3.323], [2.725, 0.869, 3.236], [6.933, 0.917, 6.545], [8.151, 7.875, 2.184], [3.839, 9.704, 4.866], [2.361, 7.382, 4.06], [9.529, 8.276, 8.53], [5.414, 5.794, 9.42], [8.644, 10.386, 6.584], [6.188, 7.215, 7.032], [2.787, 6.042, 10.008], [6.327, 10.725, 2.829], [9.373, 10.31, 1.444], [10.176, 1.494, 5.563], [1.149, 0.645, 5.386], [2.408, 9.808, 1.842], [4.76, 10.902, 9.27], [4.575, 4.495, 4.33], [7.257, 11.102, 0.129], [0.558, 7.836, 7.103], [2.716, 6.977, 1.273], [1.443, 3.202, 3.622], [8.128, 8.4, 4.757], [9.469, 6.294, 3.831]], "Si": [[9.022, 7.804, 3.524], [5.872, 9.895, 8.621], [5.511, 3.263, 3.827], [9.98, 5.051, 2.906], [3.618, 0.136, 8.325], [10.134, 10.351, 2.867], [1.433, 0.341, 10.517], [7.283, 4.266, 6.72], [8.382, 5.318, 0.174], [3.948, 9.365, 6.479], [5.577, 1.797, 6.446], [7.291, 7.826, 0.839], [8.901, 11.038, 0.084]], "Te": [[6.395, 3.32, 9.715], [5.729, 10.638, 1.127], [0.938, 4.594, 10.747], [1.665, 8.668, 0.477], [2.367, 1.912, 4.754], [11.275, 1.024, 7.007], [8.699, 2.45, 4.516], [1.965, 7.443, 8.519], [7.601, 10.244, 5.036], [10.39, 8.837, 6.86], [4.052, 6.647, 11.281], [3.853, 2.961, 0.844], [0.398, 4.81, 7.017], [3.832, 8.323, 3.517], [10.08, 2.282, 10.158], [4.989, 6.064, 5.899], [9.934, 8.28, 10.42], [6.773, 6.881, 8.793], [1.737, 5.18, 3.546]]}}, "run_times": ["melt and quench on the learned potential PET-MAD-S 1.6 (with VASP's single points, to correct its pressure), 6 runs (98 to 101 atoms): 7,503 to 12,823 s each on 4 vCPUs (AMD EPYC).", "r²SCAN+rVV10 relaxation in VASP, 6 runs (98 to 101 atoms): 302 to 1,794 s each on 16 vCPUs (AMD EPYC, Intel Xeon).", "r²SCAN response to a field in VASP, 4 runs (98 to 101 atoms): 766 to 1,482 s each on 16 vCPUs (AMD EPYC, Intel Xeon).", "r²SCAN+rVV10 force constants in VASP, 4 runs (98 to 101 atoms): 327 to 571 s each on 16 vCPUs (AMD EPYC, Intel Xeon).", "r²SCAN+rVV10 elastic constants in VASP, 6 runs (98 to 101 atoms): 648 to 1,646 s each on 16 vCPUs (AMD EPYC, Intel Xeon).", "HSE06 levels in VASP, 4 runs (98 to 101 atoms): 184 to 259 s each on 16 vCPUs (AMD EPYC, Intel Xeon).", "r²SCAN optical spectrum in VASP, 4 runs (98 to 101 atoms): 511 to 678 s each on 16 vCPUs (AMD EPYC, Intel Xeon).", "r²SCAN response to a field in VASP (again, by damped steps, as the Born charges had missed their sum rule) (98 atoms): 2,299 s on 16 vCPUs (AMD EPYC)."]}